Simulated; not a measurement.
{"formula": "V2CoRh5", "space_group": "Pbam", "property": "relaxed structure and formation energy", "method": {"name": "r²SCAN", "program": "dft", "known_error": "On magnetic metals in our tests, it missed measured formation enthalpies by 0.08 eV per atom and volumes by 2% on average. Its competing phases and elements may have used any of our builds. Put on one zero, their energies agreed within 0.13 meV per atom in nine of ten, but about one magnetic run in fifty ended in another state."}, "notes": ["A learned potential took the relaxation's first steps, and DFT finished it. No distortion of lower symmetry was looked for, except any that an order of spins or orbitals brings, so the crystal may be unstable against one.", "The hull is built from a list of measured and predicted phases of these elements, in the same method. Most of those were relaxed by a learned potential and then loosely by DFT, which in a few left the potential's cell as it was.", "In our tests the cohesive energies of 22 transition metals missed by 0.4 eV per atom on average, and a compound carries its elements' errors in proportion.", "The states at the Fermi level are averaged over about 0.1 eV.", "A label such as Rh1 counts that element's sites, in the structure's order.", "The formation energy is relative to bcc V, ferromagnetic fcc Co (lower in r²SCAN than its usual form) and fcc Rh.", "Our list of phases has no other structure of this formula, so none was compared.", "r²SCAN puts the magnetic metals Cr, Fe and Co too low in energy beside many of their compounds, so one that has been made can seem unstable, most of all where that element is among its competing phases. In our tests, the formation energies of CoSb, Co₂P, Zr₂Co, HfCo₂, FeGe, FeSi and Cr₃Si lay about 0.1 to 0.2 eV per atom above measured ones, but those of Pt's alloys with Cr or Fe (CrPt₃, FePt, FePt₃ and Fe₃Pt) lay about as far below.", "r²SCAN can give a metal moments that are too large, or that the real one lacks, and can choose the wrong order."], "values": {"formation_energy_eV_per_atom": -0.351, "energy_above_hull_meV_per_atom": 23, "cohesive_energy_eV_per_atom": 5.51, "band_gap_eV": 0.0, "states_at_fermi_level_per_eV_per_atom": 0.54, "unenhanced_sommerfeld_coefficient_mJ_per_K2_per_mol_of_atoms": 1.27, "density_g_per_cm3": 10.7, "volume_Å3_per_atom": 13.1, "magnetic_order": "antiferromagnetic", "kind_of_order_is_decided_in_this_method": true, "net_moment_μB_per_formula_unit": 0.0, "dimensions_of_bonding": 3, "is_polar": false, "nearest_neighbours_Å": {"V–Rh": 2.56, "Co–Rh": 2.58}, "neighbours": {"V": "10 Rh at 2.56 to 2.73 Å and 2 Co at 2.64 Å [cuboctahedron]", "Co": "8 Rh (4 at 2.58, 2 at 2.61 and 2 at 2.65 Å) and 4 V at 2.64 Å [cuboctahedron]", "Rh1": "4 V at 2.63 Å, 2 Co at 2.65 Å and 6 Rh at 2.67 Å [cuboctahedron]", "Rh2": "4 V (2 at 2.56, 1 at 2.72 and 1 at 2.73 Å), 2 Co at 2.58 Å and 6 Rh (2 at 2.66, 2 at 2.67 and 2 at 2.69 Å) [cuboctahedron]", "Rh3": "4 V (2 at 2.61 and 2 at 2.71 Å), 1 Co at 2.61 Å and 7 Rh at 2.65 to 2.69 Å [cuboctahedron]"}, "shortest_distances_of_other_pairs_Å": {"V–V": 3.7, "Co–Co": 3.75}, "lowest_mixture_of_other_formulas": [{"formula": "VRh3", "space_group": "P6_3/mmc", "share_of_atoms": 0.75, "formation_energy_eV_per_atom": -0.424, "structure_is_from": "the Materials Project"}, {"formula": "VRh", "space_group": "Cmmm", "share_of_atoms": 0.125, "formation_energy_eV_per_atom": -0.442, "structure_is_from": "the Materials Project"}, {"formula": "Co", "share_of_atoms": 0.125}], "energy_above_that_mixture_meV_per_atom": 23}, "structure": {"cell": {"a": 5.291, "b": 10.557, "c": 3.753}, "sites": [["V", "4g", 0.2515, 0.123, 0], ["Co", "2b", 0, 0, 0.5], ["Rh", "2d", 0, 0.5, 0.5], ["Rh", "4g", 0.2332, 0.8804, 0], ["Rh", "4h", 0.0167, 0.2474, 0.5]], "relaxed_in": "r²SCAN", "before_relaxation": {"source": "a calculated one from the Alexandria database", "space_group": "Pbam", "cell": {"a": 5.333, "b": 10.64, "c": 3.774}, "sites": [["V", "4g", 0.2468, 0.1214, 0], ["Co", "2b", 0, 0, 0.5], ["Rh", "2d", 0, 0.5, 0.5], ["Rh", "4g", 0.2352, 0.8804, 0], ["Rh", "4h", 0.0138, 0.2465, 0.5]]}}, "notes_on_the_results": {"notes": ["The VRh₃ in the mixture lies 9 meV per atom below a measured form, which is in space group Pm-3m (COD 1523066)."]}, "run_times": {"relaxation_and_ground_state": ["The learned potential PET-OMat, first guess at the structure, which DFT may not use (16 atoms): 14 s on 4 vCPUs (AMD EPYC).", "r²SCAN single point (16 atoms, 48 k-points, spin-polarised): 1.9 min on 4 vCPUs (Intel Xeon).", "r²SCAN single point (16 atoms, 216 k-points, spin-polarised, light settings): 84 s on 16 vCPUs (Intel Xeon).", "r²SCAN relaxation, 3 runs (spin-polarised): from 18 s (16 atoms, 180 k-points, 5 steps) to 94 s (32 atoms, 90 k-points, 4 steps) on 16 vCPUs, summing to 3.1 min.", "r²SCAN single point (16 atoms, 216 k-points, light settings): 34 s on 4 vCPUs (Intel Xeon).", "r²SCAN single point, 15 runs (spin-polarised): from 9 s (16 atoms, 216 k-points, light settings) to 2.2 min (32 atoms, 224 k-points) on 16 vCPUs, summing to 9.9 min.", "r²SCAN single point with band energies (32 atoms, 224 k-points, bands at 129 k-points, spin-polarised): 1.8 min on 16 vCPUs (AMD EPYC).", "Together these used 4.5 vCPU-hours."]}}